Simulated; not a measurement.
{"formula": "SrMg2Pd2", "space_group": "I4/mmm", "property": "optical response and colour of a metal", "method": {"name": "r²SCAN", "program": "dft", "known_error": "In our tests on 21 metals, its reflectance near 633 nm missed the measured one by 4 percentage points in the median, but by 19 to 28 in copper, TiN and AuAl₂, and in an earlier test by 38 in VN."}, "notes": ["The spectrum is that of independent particles, without local fields or spin–orbit coupling. The free electrons' damping isn't calculated, but taken as 0.1 eV. The transitions between bands are smeared by 0.1 eV, and their lifetimes, which would smooth peaks and dips, are left out.", "A reflectance is a flat surface's at normal incidence, and the colour is that of its mirror reflection in daylight. They and ε are means over polarisations. The film is free-standing and has that mean ε, and the sunlight is AM1.5G. The sphere is far smaller than the wavelength, and a value for a range is a mean over photon energy.", "The lowest plasmon is taken as the first energy at which ε₁ rises through zero with an ε₂ under 2, or under 5 if that zero is sharp. The strongest peak of energy loss can lie far higher."], "structure": {"cell": {"a": 4.31, "c": 11.889}, "sites": [["Sr", "2a", 0, 0, 0], ["Mg", "4d", 0, 0.5, 0.25], ["Pd", "4e", 0, 0, 0.3865]], "relaxed_in": "r²SCAN", "starting_structure": "a calculated one from the Open Quantum Materials Database"}, "values": {"unscreened_plasma_energy_of_free_electrons_eV": 5.3, "least_unscreened_plasma_energy_over_polarisations_eV": 5.08, "polarisation_of_plasmon_and_onset": "along c", "lowest_plasmon_eV": 6.59, "interband_onset_eV": null, "reflectance_percent": {"450 nm": 54, "550 nm": 64, "633 nm": 70, "650 nm": 71}, "permittivity_at_633_nm": {"ε1": -11, "ε2": 11}, "interband_ε2": {"0.5 eV": 45, "0.75 eV": 29, "1 eV": 32, "1.25 eV": 23, "1.5 eV": 19, "2 eV": 10, "3 eV": 6.8, "5 eV": 2.5}, "plasmonic_quality_−ε1/ε2_at_633_nm": 1.0, "colour_CIELAB": {"L*": 84, "a*": 2, "b*": 9, "C*": 9}, "sunlight_absorbed_by_an_opaque_piece_percent": 32, "daylight_through_a_10_nm_film_percent": 40, "width_of_hyperbolic_range_eV": 0.0, "absorption_of_a_small_sphere_in_water_um2_per_um3": {"400 to 700 nm": 29, "700 to 1350 nm": 4.8}, "mean_interband_ε2_from_800_to_2500_nm": 28}, "ground_state": {"method": "r²SCAN", "program": "dft", "energy_above_hull_meV_per_atom": 29, "magnetic_order": "none"}, "notes_on_the_results": {"notes": ["The free electrons' plasma energy is 5.30 eV (5.1 across c and 5.7 along c). The plasmon is given for light polarised along c, where the crystal conducts best. With the transitions between bands, the lowest plasmon lies at 6.59 eV, where that polarisation's ε₁ rises through zero and ε₂, with the free electrons' part, is 1.3. By axis, the lowest plasmons are: 7.10 eV across c and 6.59 eV along c.", "For light polarised along c, the ε₂ of the transitions between bands is already over 1 at 0.3 eV, the lowest energy that is looked at, so no onset is given. A clear window, in which it stays under 1 just above the plasmon, is looked for only where the plasmon lies under 5 eV.", "At 633 nm, depending on the polarisation, it reflects 69% across c and 73% along c, a contrast of 4 points.", "Between 0.5 and 5 eV, a small sphere of it in water absorbs with its most prominent peak at 4.95 eV, where its cross-section for each volume is 175 μm² per μm³ and ε is −2.7 + 2.1i for the polarisation that absorbs most. The sphere's plasmon needs ε₁ near −3.5 and a small ε₂.", "From 6.59 eV to 7.09 eV, ε₁ is negative for one polarisation and positive for another, and that is the widest of several such stretches. But to count as hyperbolic it has to be larger in size than ε₂ in both, and no such range is 0.05 eV wide. Within that stretch it comes nearest at 6.70 eV, where ε is −0.24 + 1.7i across c and 0.21 + 1.4i along c."]}, "run_times": {"this_property": ["r²SCAN single point with independent-particle optics (5 atoms, 576 k-points, 81 bands, k·p interpolation between the k-points): 46 s on 4 vCPUs (AMD EPYC)."]}}